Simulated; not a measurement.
{"property": "hyperfine couplings of a paramagnetic defect, as ESR and ENDOR would see them", "host": "orthorhombic Si₂N₂O", "formula": "Si2N2O", "defect": "Al on a site of Si next to B on a site of Si", "symbol": "Al_Si–B_Si", "charge": -1, "spin_S": "1/2", "method": "Every coupling is calculated by DFT, and not measured, in the plane-wave PAW program VASP 6.6.1 (a patched build), with the tensors as in Szász, Hornos, Marsman and Gali (Phys. Rev. B 88, 075202). Each is under its method's name: the screened hybrid HSE06; DD-PBE0, an unscreened hybrid with a share of 1/ε∞ = 0.311 of exact exchange (with ε∞ from r²SCAN in our DFT code); the meta-GGA r²SCAN; or the GGA PBEsol. With less exact exchange a trapped carrier tends to spread further. The cell has 160 sites, on r²SCAN's lattice from our DFT code, with the Γ point alone, a cutoff of 400 eV and the PAW files Al_GW, B, N, O and Si_GW. The starting structure and the spin came from an earlier search over sites, shapes and spins, in r²SCAN and HSE06 in our DFT code. HSE06 relaxed it at that spin, aiming at forces under 0.05 eV/Å. Each method was then made self-consistent at that one structure and spin, from HSE06's orbitals. The contact term includes VASP's perturbative term for the core's polarisation at B, N and O, which VASP finds with a GGA's potential in every method. It leaves out the frozen core's polarisation at Al and Si. The calculation is scalar-relativistic, with no spin–orbit coupling, and so has no g shift and no orbital term. It has no vibrations either. Nuclear spins, moments and abundances are from EasySpin's table, after Stone (IAEA INDC(NDS)-0658 and 0650).", "lab_check": "For nuclei other than transition-metal guests' own, the method passed its check against 73 measured couplings of 45 centres: HSE06's median error in a coupling's size was 7%, with 65 within 30%. DD-PBE0's was 7%, r²SCAN's 10% and PBEsol's 19%. HSE06's median error in 16 measured quadrupole couplings' sizes was 8%, and 58 of 71 centres had the point group of their source's model. Signs weren't checked, and many of the measured values were read from abstracts or from others' tables. Another 8 measured centres have no finished calculation.", "known_error": "In tests in HSE06 on a few centres, the largest coupling of the atom with the most spin changed by up to 7% in a cell twice as large (5 centres, in SiC, AlN, Si₃N₄ and HfO₂), by up to 3% with a higher cutoff and finer grids (9 centres), and by under 1% when relaxed further (10). In the first two of those tests, weaker couplings changed by up to 11% and 6%. All of those were at the Γ point. For five more centres in smaller cells of InGaZnO₄, In₂O₃ and ZnO, three of them at a mean-value point, the higher cutoff and finer grids changed none by over 4%. In narrower gaps the spin reaches further, and the errors are larger: for Se⁺ in Si, in PBEsol, 512 sites on a mesh changed the nearest Si's coupling by about 20%, and a weaker one by over a factor of two. Each PAW file was tested on a few small radicals or free ions, against all-electron X2C in PySCF in the same functional, with the coupling's operator by our own code. Each isotope below has VASP's error in a for the worst test with s-like spin, and for the worst with pure p or d spin, whose a comes from polarisation alone, where there was such a test. Those errors are percentages of the all-electron HSE06 value, and a positive one lies on the side away from zero. With p or d spin, much of r²SCAN's and PBEsol's difference from HSE06 in a is this error in the core's treatment, so b and the atoms' spins compare the functionals more fairly. The field gradients weren't tested in that way. Quadrupole couplings of B, Zn, Ga, Ge and In may be somewhat off. Searching 61 defects again, with three times the random moves, found a lower state at 7 of their 183 stable charges (4%).", "definitions": "Couplings are for H = S·A·I, with the state's whole spin S, and include the sign of the isotope's magnetic moment. The isotropic part a is the contact term. The axial part b is half of the dipolar principal value of largest size, so an axial tensor has a + 2b along its axis and a − b across it. At g = 2, 28.0 MHz splits a line by 1 mT. Vzz is the electric field gradient's principal value of largest size, and η is |Vxx − Vyy|/|Vzz|. In the methods other than HSE06, b and Vzz are from the principal values whose axes lie nearest to HSE06's. An atom's spin is the net spin, in electrons, of all the space that is nearer to it than to any other atom, so a vacancy's is shared among its neighbours. The parts by angular momentum are those within its PAW sphere, which misses much of a diffuse orbital and can take in some of a neighbour's. Places are in Å from the defect's middle. They and the axes are in the Cartesian frame of the primitive cell below. A small v is a vacancy.", "notes": ["The quadrupole coupling of Al may be somewhat too small, through its PAW file."], "structure_in_HSE06": {"in_words": "One B lies on a 4-fold site of Si, with 1 O at 1.46 Å and 3 N at 1.57 to 1.62 Å. One Al lies on a 4-fold site of Si, with 1 O at 1.71 Å and 3 N at 1.80 to 1.90 Å. Those two atoms are 3.03 Å apart.", "atoms_as_element_x_y_z_spin": ["B 0.66 -0.55 -1.25 -0.01", "Al -0.66 0.55 1.25 0.00", "O 2.06 -0.23 -1.00 0.04", "N 0.30 -0.63 -2.77 0.02", "N 0.25 -1.87 -0.48 0.03", "N -0.14 0.69 -0.57 0.84", "O -2.32 0.18 1.40 0.01", "N 0.40 -0.67 2.04 0.00", "N -0.29 2.18 2.00 0.00"]}, "spin_on_all_atoms_by_element": {"HSE06": {"Al": 0.0, "B": -0.01, "N": 0.93, "O": 0.07, "Si": 0.01}, "DD-PBE0": {"Al": 0.0, "B": -0.01, "N": 0.94, "O": 0.06, "Si": 0.01}, "r²SCAN": {"Al": 0.0, "B": -0.01, "N": 0.92, "O": 0.09, "Si": 0.01}, "PBEsol": {"Al": 0.0, "B": -0.01, "N": 0.87, "O": 0.12, "Si": 0.02}}, "isotopes": {"²⁷Al": {"I": "5/2", "γ/2π_MHz/T": 11.103, "Q_barn": 0.1466, "natural_abundance_percent": 100.0, "tests_on_radicals": {"with s-like spin": {"all_electron_a_in_HSE06_MHz": 640, "VASP's_error_percent": {"HSE06": -1, "r²SCAN": -5, "PBEsol": 0}}, "with pure p spin": {"all_electron_a_in_HSE06_MHz": -118, "VASP's_error_percent": {"HSE06": 4, "r²SCAN": 11, "PBEsol": -4}}, "VASP's_error_in_b_in_HSE06_percent": 0}}, "¹¹B": {"I": "3/2", "γ/2π_MHz/T": 13.663, "Q_barn": 0.04059, "natural_abundance_percent": 80.1, "tests_on_radicals": {"with s-like spin": {"all_electron_a_in_HSE06_MHz": 375, "VASP's_error_percent": {"HSE06": 1, "r²SCAN": 2, "PBEsol": 4}}, "with pure p spin": {"all_electron_a_in_HSE06_MHz": -22.0, "VASP's_error_percent": {"HSE06": 99, "r²SCAN": -81, "PBEsol": 5}}, "VASP's_error_in_b_in_HSE06_percent": 2}}, "¹⁴N": {"I": "1", "γ/2π_MHz/T": 3.078, "Q_barn": 0.02044, "natural_abundance_percent": 99.632, "tests_on_radicals": {"with s-like spin": {"all_electron_a_in_HSE06_MHz": 127, "VASP's_error_percent": {"HSE06": 2, "r²SCAN": 13, "PBEsol": 5}}, "with pure p spin": {"all_electron_a_in_HSE06_MHz": 26.2, "VASP's_error_percent": {"HSE06": 6, "r²SCAN": 67, "PBEsol": 22}}, "VASP's_error_in_b_in_HSE06_percent": 3}}, "¹⁷O": {"I": "5/2", "γ/2π_MHz/T": -5.774, "Q_barn": -0.0256, "natural_abundance_percent": 0.038, "tests_on_radicals": {"with s-like spin": {"all_electron_a_in_HSE06_MHz": -275, "VASP's_error_percent": {"HSE06": 3, "r²SCAN": 15, "PBEsol": 6}}, "with pure p spin": {"all_electron_a_in_HSE06_MHz": -58.8, "VASP's_error_percent": {"HSE06": 5, "r²SCAN": 69, "PBEsol": 19}}, "VASP's_error_in_b_in_HSE06_percent": 2}}, "²⁹Si": {"I": "1/2", "γ/2π_MHz/T": -8.465, "natural_abundance_percent": 4.6832, "tests_on_radicals": {"with s-like spin": {"all_electron_a_in_HSE06_MHz": -416, "VASP's_error_percent": {"HSE06": 1, "r²SCAN": -5, "PBEsol": 2}}, "with pure p spin": {"all_electron_a_in_HSE06_MHz": -145, "VASP's_error_percent": {"HSE06": 3, "r²SCAN": -15, "PBEsol": 8}}, "VASP's_error_in_b_in_HSE06_percent": -1}}}, "about_the_shells": "No symmetry was imposed on the runs. The approximate point group has those of the crystal's operations that keep the nearby atoms within 0.07 Å (0.2 Å in a flexible network, if its bonds match), and the main spins and their couplings within 15%, in HSE06 or on a mesh if one was run. Spins and tensors are averaged over it, since the supercell and its k-point often have less symmetry than the defect. Where they split like nuclei by more than that, the group found is too low. A shell is the nuclei of one element that lie about as far from the defect's middle and whose principal values match within about 5% of the largest, by symmetry or by chance. Its values are their mean, and its place, neighbours and axis are those of one of them. Only the defect's own atoms, those with the most spin and the most strongly coupled are given, and none that lies nearly as close to the defect's image in the next cell. The values are for one frozen structure, whose spin can be gathered on fewer atoms than ESR finds. A real centre that hops or tunnels between like distortions shows their average, and one on another of the host's sites may differ.", "approximate_point_group": "C1", "shells": [{"nucleus": "²⁷Al", "count": 1, "role": "the defect's own", "place_Å": "-0.66 0.55 1.25", "from_the_nearest_atom_with_the_most_spin_Å": 1.9, "neighbours": "1 O at 1.71 Å and 3 N at 1.80 to 1.90 Å", "spin_on_each_atom": {"HSE06": 0.0, "DD-PBE0": 0.001, "r²SCAN": -0.002, "PBEsol": 0.0}, "spin_in_its_sphere_in_HSE06": {"s": -0.003, "p": -0.005, "d": 0.002}, "isotropic_a_MHz": {"HSE06": -24.4, "DD-PBE0": -25.4, "r²SCAN": -24.6, "PBEsol": -18.6}, "axial_b_MHz": {"HSE06": 0.4, "DD-PBE0": 0.36, "r²SCAN": 0.28, "PBEsol": 0.41}, "principal_values_in_HSE06_MHz": [-25.0, -24.6, -23.6], "axis_of_b_in_HSE06": "-0.42 -0.18 0.89", "quadrupole_coupling_eQVzz/h_MHz": {"HSE06": 5.58, "DD-PBE0": 5.71, "r²SCAN": 5.05, "PBEsol": 4.48}, "η_in_HSE06": 0.92}, {"nucleus": "¹¹B", "count": 1, "role": "the defect's own", "place_Å": "0.66 -0.55 -1.25", "from_the_nearest_atom_with_the_most_spin_Å": 1.62, "neighbours": "1 O at 1.46 Å and 3 N at 1.57 to 1.62 Å", "spin_on_each_atom": {"HSE06": -0.011, "DD-PBE0": -0.011, "r²SCAN": -0.014, "PBEsol": -0.009}, "spin_in_its_sphere_in_HSE06": {"s": -0.004, "p": -0.013}, "isotropic_a_MHz": {"HSE06": -15.0, "DD-PBE0": -15.7, "r²SCAN": -17.0, "PBEsol": -11.7}, "core's_part_of_a_in_HSE06_MHz": 1.91, "axial_b_MHz": {"HSE06": 2.22, "DD-PBE0": 2.28, "r²SCAN": 1.89, "PBEsol": 1.66}, "principal_values_in_HSE06_MHz": [-17.8, -16.5, -10.5], "axis_of_b_in_HSE06": "-0.48 0.77 0.42", "quadrupole_coupling_eQVzz/h_MHz": {"HSE06": 0.55, "DD-PBE0": 0.58, "r²SCAN": 0.47, "PBEsol": 0.3}, "η_in_HSE06": 0.72}, {"nucleus": "¹⁴N", "count": 1, "role": "the one with the most spin in HSE06", "place_Å": "-0.14 0.69 -0.57", "neighbours": "1 B at 1.62 Å, 1 Si at 1.77 Å and 1 Al at 1.90 Å", "spin_on_each_atom": {"HSE06": 0.837, "DD-PBE0": 0.859, "r²SCAN": 0.788, "PBEsol": 0.648}, "spin_in_its_sphere_in_HSE06": {"s": 0.021, "p": 0.533}, "isotropic_a_MHz": {"HSE06": 28.3, "DD-PBE0": 30.1, "r²SCAN": 50.2, "PBEsol": 16.8}, "core's_part_of_a_in_HSE06_MHz": -38.8, "axial_b_MHz": {"HSE06": 39.2, "DD-PBE0": 40.0, "r²SCAN": 37.5, "PBEsol": 30.2}, "principal_values_in_HSE06_MHz": [107, -11.0, -10.8], "axis_of_b_in_HSE06": "0.88 0.40 0.26", "quadrupole_coupling_eQVzz/h_MHz": {"HSE06": 4.84, "DD-PBE0": 5.0, "r²SCAN": 4.5, "PBEsol": 3.35}, "η_in_HSE06": 0.47}, {"nucleus": "¹⁷O", "count": 1, "place_Å": "2.06 -0.23 -1.00", "from_the_nearest_atom_with_the_most_spin_Å": 2.42, "neighbours": "1 B at 1.46 Å and 1 Si at 1.61 Å", "spin_on_each_atom": {"HSE06": 0.037, "DD-PBE0": 0.034, "r²SCAN": 0.045, "PBEsol": 0.059}, "spin_in_its_sphere_in_HSE06": {"s": 0.003, "p": 0.032}, "isotropic_a_MHz": {"HSE06": -25.2, "DD-PBE0": -26.4, "r²SCAN": -25.1, "PBEsol": -17.3}, "core's_part_of_a_in_HSE06_MHz": 4.92, "axial_b_MHz": {"HSE06": -6.57, "DD-PBE0": -6.0, "r²SCAN": -7.87, "PBEsol": -9.68}, "principal_values_in_HSE06_MHz": [-38.3, -18.7, -18.6], "axis_of_b_in_HSE06": "-0.57 0.75 0.34", "quadrupole_coupling_eQVzz/h_MHz": {"HSE06": -6.53, "DD-PBE0": -6.61, "r²SCAN": -6.12, "PBEsol": -5.79}, "η_in_HSE06": 0.2}, {"nucleus": "²⁹Si", "count": 1, "place_Å": "-0.61 2.26 -1.24", "from_the_nearest_atom_with_the_most_spin_Å": 1.77, "neighbours": "1 O at 1.62 Å and 3 N at 1.70 to 1.77 Å", "spin_on_each_atom": {"HSE06": 0.004, "DD-PBE0": 0.004, "r²SCAN": 0.001, "PBEsol": 0.005}, "spin_in_its_sphere_in_HSE06": {"s": -0.004, "p": -0.008, "d": 0.006}, "isotropic_a_MHz": {"HSE06": 30.8, "DD-PBE0": 32.2, "r²SCAN": 30.5, "PBEsol": 23.0}, "axial_b_MHz": {"HSE06": 0.37, "DD-PBE0": 0.39, "r²SCAN": 0.43, "PBEsol": 0.36}, "principal_values_in_HSE06_MHz": [31.5, 30.7, 30.1]}, {"nucleus": "¹⁷O", "count": 1, "place_Å": "-2.19 2.43 -0.93", "from_the_nearest_atom_with_the_most_spin_Å": 2.72, "neighbours": "2 Si at 1.62 to 1.63 Å", "spin_on_each_atom": {"HSE06": 0.018, "DD-PBE0": 0.017, "r²SCAN": 0.021, "PBEsol": 0.024}, "spin_in_its_sphere_in_HSE06": {"p": 0.016}, "isotropic_a_MHz": {"HSE06": -1.9, "DD-PBE0": -2.34, "r²SCAN": -2.13, "PBEsol": -0.22}, "core's_part_of_a_in_HSE06_MHz": 2.71, "axial_b_MHz": {"HSE06": -3.56, "DD-PBE0": -3.38, "r²SCAN": -4.08, "PBEsol": -4.23}, "principal_values_in_HSE06_MHz": [-9.02, 1.75, 1.58], "axis_of_b_in_HSE06": "-0.34 0.94 -0.01", "quadrupole_coupling_eQVzz/h_MHz": {"HSE06": -5.52, "DD-PBE0": -5.57, "r²SCAN": -5.23, "PBEsol": -5.12}, "η_in_HSE06": 0.02}, {"nucleus": "¹⁴N", "count": 1, "place_Å": "0.27 3.50 -0.44", "from_the_nearest_atom_with_the_most_spin_Å": 2.85, "neighbours": "3 Si at 1.72 to 1.74 Å", "spin_on_each_atom": {"HSE06": 0.027, "DD-PBE0": 0.024, "r²SCAN": 0.033, "PBEsol": 0.04}, "spin_in_its_sphere_in_HSE06": {"s": 0.002, "p": 0.019}, "isotropic_a_MHz": {"HSE06": 4.1, "DD-PBE0": 4.18, "r²SCAN": 4.89, "PBEsol": 3.7}, "core's_part_of_a_in_HSE06_MHz": -1.41, "axial_b_MHz": {"HSE06": 1.59, "DD-PBE0": 1.48, "r²SCAN": 1.91, "PBEsol": 2.09}, "principal_values_in_HSE06_MHz": [7.28, 2.56, 2.47], "axis_of_b_in_HSE06": "-0.43 0.88 0.17", "quadrupole_coupling_eQVzz/h_MHz": {"HSE06": -2.22, "DD-PBE0": -2.25, "r²SCAN": -2.06, "PBEsol": -1.95}, "η_in_HSE06": 0.19}, {"nucleus": "²⁹Si", "count": 1, "place_Å": "3.64 -0.48 -1.20", "from_the_nearest_atom_with_the_most_spin_Å": 4.0, "neighbours": "1 O at 1.61 Å and 3 N at 1.74 Å", "spin_on_each_atom": {"HSE06": 0.002, "DD-PBE0": 0.002, "r²SCAN": 0.002, "PBEsol": 0.002}, "spin_in_its_sphere_in_HSE06": {"s": 0.001, "p": 0.002, "d": 0.001}, "isotropic_a_MHz": {"HSE06": -4.98, "DD-PBE0": -5.05, "r²SCAN": -4.93, "PBEsol": -4.57}, "axial_b_MHz": {"HSE06": -0.94, "DD-PBE0": -0.92, "r²SCAN": -0.95, "PBEsol": -0.89}, "principal_values_in_HSE06_MHz": [-6.86, -4.09, -3.98], "axis_of_b_in_HSE06": "1.00 0.03 -0.08"}], "agreement_between_methods": {"about": "Each is against HSE06. The overlap is 1 − Σ|s − s′|/Σ(|s| + |s′|) over all atoms, and is 1 where their spins are the same. The counts and the mean are over the shells above that have a principal value of 5 MHz or more in HSE06, and the mean is of the changes' sizes, in the principal value whose axis lies nearest to that of HSE06's largest.", "DD-PBE0": {"overlap_of_the_atoms'_spins": 0.98, "shells_with_the_same_sign_of_a": "8 of 8", "same_strongest_shell": true, "mean_change_in_the_largest_principal_value_percent": 3}, "r²SCAN": {"overlap_of_the_atoms'_spins": 0.94, "shells_with_the_same_sign_of_a": "8 of 8", "same_strongest_shell": true, "mean_change_in_the_largest_principal_value_percent": 9}, "PBEsol": {"overlap_of_the_atoms'_spins": 0.81, "shells_with_the_same_sign_of_a": "8 of 8", "same_strongest_shell": true, "mean_change_in_the_largest_principal_value_percent": 15}}, "host_crystal": {"space_group": "Cmc2_1", "primitive_cell_Å": ["0.0000 0.0000 4.8559", "4.4423 2.7505 0.0000", "-4.4423 2.7505 0.0000"], "supercell_matrix": [[-2, 2, 1], [-2, -2, -1], [0, -2, 1]], "nearest_image_Å": 13.5}, "run_times": ["a rough start in PBEsol or PBEsol+U, an HSE06 relaxation, and the couplings in HSE06 and then in the three other methods, in VASP (160 atoms): 3,691 s on 16 vCPUs (AMD EPYC)."]}